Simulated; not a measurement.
{"property": "hyperfine couplings of a paramagnetic defect, as ESR and ENDOR would see them", "host": "bixbyite Y₂O₃", "formula": "Y2O3", "defect": "N on a site of O next to a vacancy of Y", "symbol": "N_O–v_Y", "charge": -3, "spin_S": "1/2", "lies_on": "site 1 of Y's 2 kinds (6 O at a mean 2.28 Å in the crystal)", "method": "Every coupling is calculated by DFT, and not measured, in the plane-wave PAW program VASP 6.6.1 (a patched build), with the tensors as in Szász, Hornos, Marsman and Gali (Phys. Rev. B 88, 075202). Each is under its method's name: the screened hybrid HSE06; DD-PBE0, an unscreened hybrid with a share of 1/ε∞ = 0.267 of exact exchange (with ε∞ from r²SCAN in our DFT code); the meta-GGA r²SCAN; or the GGA PBEsol. With less exact exchange a trapped carrier tends to spread further. The cell has 160 sites, on r²SCAN's lattice from our DFT code, with the Γ point alone, a cutoff of 400 eV and the PAW files N, O and Y_sv. The starting structure and the spin came from an earlier search over sites, shapes and spins, in r²SCAN and HSE06 in our DFT code. HSE06 relaxed it at that spin, aiming at forces under 0.05 eV/Å. Each method was then made self-consistent at that one structure and spin, from HSE06's orbitals. The contact term includes VASP's perturbative term for the core's polarisation at N and O, which VASP finds with a GGA's potential in every method. It leaves out the frozen core's polarisation at Y. The calculation is scalar-relativistic, with no spin–orbit coupling, and so has no g shift and no orbital term. It has no vibrations either. Nuclear spins, moments and abundances are from EasySpin's table, after Stone (IAEA INDC(NDS)-0658 and 0650).", "lab_check": "For nuclei other than transition-metal guests' own, the method passed its check against 73 measured couplings of 45 centres: HSE06's median error in a coupling's size was 7%, with 65 within 30%. DD-PBE0's was 7%, r²SCAN's 10% and PBEsol's 19%. HSE06's median error in 16 measured quadrupole couplings' sizes was 8%, and 58 of 71 centres had the point group of their source's model. Signs weren't checked, and many of the measured values were read from abstracts or from others' tables. Another 8 measured centres have no finished calculation.", "known_error": "In tests in HSE06 on a few centres, the largest coupling of the atom with the most spin changed by up to 7% in a cell twice as large (5 centres, in SiC, AlN, Si₃N₄ and HfO₂), by up to 3% with a higher cutoff and finer grids (9 centres), and by under 1% when relaxed further (10). In the first two of those tests, weaker couplings changed by up to 11% and 6%. All of those were at the Γ point. For five more centres in smaller cells of InGaZnO₄, In₂O₃ and ZnO, three of them at a mean-value point, the higher cutoff and finer grids changed none by over 4%. In narrower gaps the spin reaches further, and the errors are larger: for Se⁺ in Si, in PBEsol, 512 sites on a mesh changed the nearest Si's coupling by about 20%, and a weaker one by over a factor of two. Each PAW file was tested on a few small radicals or free ions, against all-electron X2C in PySCF in the same functional, with the coupling's operator by our own code. Each isotope below has VASP's error in a for the worst test with s-like spin, and for the worst with pure p or d spin, whose a comes from polarisation alone, where there was such a test. Those errors are percentages of the all-electron HSE06 value, and a positive one lies on the side away from zero. With p or d spin, much of r²SCAN's and PBEsol's difference from HSE06 in a is this error in the core's treatment, so b and the atoms' spins compare the functionals more fairly. The field gradients weren't tested in that way. Quadrupole couplings of B, Zn, Ga, Ge and In may be somewhat off. Searching 61 defects again, with three times the random moves, found a lower state at 7 of their 183 stable charges (4%).", "definitions": "Couplings are for H = S·A·I, with the state's whole spin S, and include the sign of the isotope's magnetic moment. The isotropic part a is the contact term. The axial part b is half of the dipolar principal value of largest size, so an axial tensor has a + 2b along its axis and a − b across it. At g = 2, 28.0 MHz splits a line by 1 mT. Vzz is the electric field gradient's principal value of largest size, and η is |Vxx − Vyy|/|Vzz|. In the methods other than HSE06, b and Vzz are from the principal values whose axes lie nearest to HSE06's. An atom's spin is the net spin, in electrons, of all the space that is nearer to it than to any other atom, so a vacancy's is shared among its neighbours. The parts by angular momentum are those within its PAW sphere, which misses much of a diffuse orbital and can take in some of a neighbour's. Places are in Å from the defect's middle. They and the axes are in the Cartesian frame of the primitive cell below. A small v is a vacancy.", "structure_in_HSE06": {"in_words": "One N lies on a 4-fold site of O, with 3 Y at 2.22 to 2.31 Å and 1 O at 2.87 Å. A 6-fold site of Y is empty, 2.53 Å from the N.", "atoms_as_element_x_y_z_spin": ["N 0.60 -0.84 -0.73 0.91", "Y -0.62 -1.83 -2.31 0.01", "Y 2.07 -1.48 0.82 0.00", "Y 1.69 0.85 -1.86 0.01", "O -2.31 -0.70 2.00 0.00", "O -1.87 2.56 2.27 0.00", "O -2.14 2.12 -1.00 0.00", "O 1.12 2.42 -0.55 0.01", "O 0.97 -0.45 2.48 0.01", "O 3.39 -0.18 -0.75 0.02", "O 0.87 -0.56 -3.59 0.02", "O -1.69 -3.00 -0.69 0.01"]}, "spin_on_all_atoms_by_element": {"HSE06": {"N": 0.91, "O": 0.08, "Y": 0.02}, "DD-PBE0": {"N": 0.91, "O": 0.07, "Y": 0.02}, "r²SCAN": {"N": 0.9, "O": 0.09, "Y": 0.01}, "PBEsol": {"N": 0.86, "O": 0.12, "Y": 0.02}}, "isotopes": {"¹⁴N": {"I": "1", "γ/2π_MHz/T": 3.078, "Q_barn": 0.02044, "natural_abundance_percent": 99.632, "tests_on_radicals": {"with s-like spin": {"all_electron_a_in_HSE06_MHz": 127, "VASP's_error_percent": {"HSE06": 2, "r²SCAN": 13, "PBEsol": 5}}, "with pure p spin": {"all_electron_a_in_HSE06_MHz": 26.2, "VASP's_error_percent": {"HSE06": 6, "r²SCAN": 67, "PBEsol": 22}}, "VASP's_error_in_b_in_HSE06_percent": 3}}, "¹⁷O": {"I": "5/2", "γ/2π_MHz/T": -5.774, "Q_barn": -0.0256, "natural_abundance_percent": 0.038, "tests_on_radicals": {"with s-like spin": {"all_electron_a_in_HSE06_MHz": -275, "VASP's_error_percent": {"HSE06": 3, "r²SCAN": 15, "PBEsol": 6}}, "with pure p spin": {"all_electron_a_in_HSE06_MHz": -58.8, "VASP's_error_percent": {"HSE06": 5, "r²SCAN": 69, "PBEsol": 19}}, "VASP's_error_in_b_in_HSE06_percent": 2}}, "⁸⁹Y": {"I": "1/2", "γ/2π_MHz/T": -2.095, "natural_abundance_percent": 100.0, "tests_on_radicals": {"with pure d spin": "none", "with s-like spin": {"all_electron_a_in_HSE06_MHz": -782, "VASP's_error_percent": {"HSE06": 3, "r²SCAN": 4, "PBEsol": 3}}, "VASP's_error_in_b_in_HSE06_percent": 8}}}, "about_the_shells": "No symmetry was imposed on the runs. The approximate point group has those of the crystal's operations that keep the nearby atoms within 0.07 Å (0.2 Å in a flexible network, if its bonds match), and the main spins and their couplings within 15%, in HSE06 or on a mesh if one was run. Spins and tensors are averaged over it, since the supercell and its k-point often have less symmetry than the defect. Where they split like nuclei by more than that, the group found is too low. A shell is the nuclei of one element that lie about as far from the defect's middle and whose principal values match within about 5% of the largest, by symmetry or by chance. Its values are their mean, and its place, neighbours and axis are those of one of them. Only the defect's own atoms, those with the most spin and the most strongly coupled are given, and none that lies nearly as close to the defect's image in the next cell. The values are for one frozen structure, whose spin can be gathered on fewer atoms than ESR finds. A real centre that hops or tunnels between like distortions shows their average, and one on another of the host's sites may differ.", "approximate_point_group": "C1", "shells": [{"nucleus": "¹⁴N", "count": 1, "role": "the defect's own and the one with the most spin in HSE06", "place_Å": "0.60 -0.84 -0.73", "neighbours": "3 Y at 2.22 to 2.31 Å", "spin_on_each_atom": {"HSE06": 0.906, "DD-PBE0": 0.908, "r²SCAN": 0.895, "PBEsol": 0.857}, "spin_in_its_sphere_in_HSE06": {"s": 0.017, "p": 0.52}, "isotropic_a_MHz": {"HSE06": 16.8, "DD-PBE0": 17.0, "r²SCAN": 40.0, "PBEsol": 14.8}, "core's_part_of_a_in_HSE06_MHz": -36.7, "axial_b_MHz": {"HSE06": 35.9, "DD-PBE0": 36.0, "r²SCAN": 36.3, "PBEsol": 33.8}, "principal_values_in_HSE06_MHz": [88.7, -19.5, -18.8], "axis_of_b_in_HSE06": "-0.68 0.27 0.68", "quadrupole_coupling_eQVzz/h_MHz": {"HSE06": 6.79, "DD-PBE0": 6.81, "r²SCAN": 6.71, "PBEsol": 6.49}, "η_in_HSE06": 0.14}, {"nucleus": "¹⁷O", "count": 1, "place_Å": "0.87 -0.56 -3.59", "from_the_nearest_atom_with_the_most_spin_Å": 2.89, "neighbours": "4 Y at 2.22 to 2.38 Å", "spin_on_each_atom": {"HSE06": 0.02, "DD-PBE0": 0.02, "r²SCAN": 0.024, "PBEsol": 0.03}, "spin_in_its_sphere_in_HSE06": {"s": 0.001, "p": 0.015}, "isotropic_a_MHz": {"HSE06": -5.41, "DD-PBE0": -5.4, "r²SCAN": -7.14, "PBEsol": -4.72}, "core's_part_of_a_in_HSE06_MHz": 2.49, "axial_b_MHz": {"HSE06": -3.27, "DD-PBE0": -3.22, "r²SCAN": -4.02, "PBEsol": -4.56}, "principal_values_in_HSE06_MHz": [-12.0, -2.18, -2.1], "axis_of_b_in_HSE06": "0.21 -0.32 0.92", "quadrupole_coupling_eQVzz/h_MHz": {"HSE06": -0.97, "DD-PBE0": -0.98, "r²SCAN": -1.09, "PBEsol": -1.05}, "η_in_HSE06": 0.53}, {"nucleus": "⁸⁹Y", "count": 1, "place_Å": "2.07 -1.48 0.82", "from_the_nearest_atom_with_the_most_spin_Å": 2.23, "neighbours": "1 N at 2.23 Å and 5 O at 2.23 to 2.43 Å", "spin_on_each_atom": {"HSE06": 0.001, "DD-PBE0": 0.002, "r²SCAN": -0.001, "PBEsol": 0.001}, "spin_in_its_sphere_in_HSE06": {"s": -0.002, "p": -0.001, "d": -0.001, "f": 0.003}, "isotropic_a_MHz": {"HSE06": 9.96, "DD-PBE0": 10.1, "r²SCAN": 10.6, "PBEsol": 9.06}, "axial_b_MHz": {"HSE06": -0.64, "DD-PBE0": -0.65, "r²SCAN": -0.58, "PBEsol": -0.54}, "principal_values_in_HSE06_MHz": [11.0, 10.2, 8.68], "axis_of_b_in_HSE06": "-0.46 0.39 0.80"}, {"nucleus": "¹⁷O", "count": 1, "place_Å": "3.39 -0.18 -0.75", "from_the_nearest_atom_with_the_most_spin_Å": 2.87, "neighbours": "4 Y at 2.23 to 2.43 Å", "spin_on_each_atom": {"HSE06": 0.016, "DD-PBE0": 0.016, "r²SCAN": 0.019, "PBEsol": 0.024}, "spin_in_its_sphere_in_HSE06": {"s": 0.001, "p": 0.013}, "isotropic_a_MHz": {"HSE06": -4.15, "DD-PBE0": -4.15, "r²SCAN": -5.23, "PBEsol": -3.29}, "core's_part_of_a_in_HSE06_MHz": 2.1, "axial_b_MHz": {"HSE06": -2.77, "DD-PBE0": -2.73, "r²SCAN": -3.34, "PBEsol": -3.84}, "principal_values_in_HSE06_MHz": [-9.69, -1.41, -1.34], "axis_of_b_in_HSE06": "0.79 0.58 0.20", "quadrupole_coupling_eQVzz/h_MHz": {"HSE06": 0.67, "DD-PBE0": 0.68, "r²SCAN": 0.72, "PBEsol": 0.57}, "η_in_HSE06": 0.42}, {"nucleus": "⁸⁹Y", "count": 1, "place_Å": "-0.62 -1.83 -2.31", "from_the_nearest_atom_with_the_most_spin_Å": 2.22, "neighbours": "1 N at 2.22 Å and 5 O at 2.27 to 2.36 Å", "spin_on_each_atom": {"HSE06": 0.008, "DD-PBE0": 0.008, "r²SCAN": 0.005, "PBEsol": 0.007}, "spin_in_its_sphere_in_HSE06": {"s": -0.001, "p": 0.002, "d": 0.005, "f": 0.004}, "isotropic_a_MHz": {"HSE06": 6.49, "DD-PBE0": 6.5, "r²SCAN": 7.34, "PBEsol": 6.27}, "axial_b_MHz": {"HSE06": -1.31, "DD-PBE0": -1.32, "r²SCAN": -1.28, "PBEsol": -1.25}, "principal_values_in_HSE06_MHz": [7.92, 7.68, 3.87], "axis_of_b_in_HSE06": "0.98 -0.11 0.16"}, {"nucleus": "¹⁷O", "count": 1, "place_Å": "0.97 -0.45 2.48", "from_the_nearest_atom_with_the_most_spin_Å": 3.25, "neighbours": "3 Y at 2.13 to 2.23 Å", "spin_on_each_atom": {"HSE06": 0.013, "DD-PBE0": 0.012, "r²SCAN": 0.015, "PBEsol": 0.021}, "spin_in_its_sphere_in_HSE06": {"p": 0.01}, "isotropic_a_MHz": {"HSE06": -2.58, "DD-PBE0": -2.57, "r²SCAN": -3.72, "PBEsol": -2.26}, "core's_part_of_a_in_HSE06_MHz": 1.63, "axial_b_MHz": {"HSE06": -2.03, "DD-PBE0": -1.98, "r²SCAN": -2.5, "PBEsol": -3.07}, "principal_values_in_HSE06_MHz": [-6.63, -0.69, -0.42], "axis_of_b_in_HSE06": "0.58 -0.19 0.79", "quadrupole_coupling_eQVzz/h_MHz": {"HSE06": -1.15, "DD-PBE0": -1.18, "r²SCAN": -1.36, "PBEsol": -1.22}, "η_in_HSE06": 0.43}, {"nucleus": "¹⁷O", "count": 1, "place_Å": "-1.69 -3.00 -0.69", "from_the_nearest_atom_with_the_most_spin_Å": 3.15, "neighbours": "4 Y at 2.27 to 2.29 Å", "spin_on_each_atom": {"HSE06": 0.005, "DD-PBE0": 0.005, "r²SCAN": 0.007, "PBEsol": 0.009}, "spin_in_its_sphere_in_HSE06": {"p": 0.005}, "isotropic_a_MHz": {"HSE06": -1.75, "DD-PBE0": -1.7, "r²SCAN": -2.45, "PBEsol": -2.02}, "core's_part_of_a_in_HSE06_MHz": 0.76, "axial_b_MHz": {"HSE06": -1.16, "DD-PBE0": -1.13, "r²SCAN": -1.53, "PBEsol": -1.71}, "principal_values_in_HSE06_MHz": [-4.08, -0.7, -0.47], "axis_of_b_in_HSE06": "0.46 0.86 0.22", "quadrupole_coupling_eQVzz/h_MHz": {"HSE06": -0.85, "DD-PBE0": -0.87, "r²SCAN": -0.91, "PBEsol": -0.8}, "η_in_HSE06": 0.49}, {"nucleus": "⁸⁹Y", "count": 1, "place_Å": "1.69 0.85 -1.86", "from_the_nearest_atom_with_the_most_spin_Å": 2.31, "neighbours": "5 O at 2.12 to 2.40 Å and 1 N at 2.31 Å", "spin_on_each_atom": {"HSE06": 0.009, "DD-PBE0": 0.009, "r²SCAN": 0.008, "PBEsol": 0.009}, "spin_in_its_sphere_in_HSE06": {"p": 0.004, "d": 0.009, "f": 0.004}, "isotropic_a_MHz": {"HSE06": -0.28, "DD-PBE0": -0.18, "r²SCAN": -1.16, "PBEsol": -0.44}, "axial_b_MHz": {"HSE06": -1.75, "DD-PBE0": -1.74, "r²SCAN": -2.03, "PBEsol": -1.89}, "principal_values_in_HSE06_MHz": [-3.78, 1.73, 1.2], "axis_of_b_in_HSE06": "0.16 0.95 -0.26"}], "agreement_between_methods": {"about": "Each is against HSE06. The overlap is 1 − Σ|s − s′|/Σ(|s| + |s′|) over all atoms, and is 1 where their spins are the same. The counts and the mean are over the shells above that have a principal value of 5 MHz or more in HSE06, and the mean is of the changes' sizes, in the principal value whose axis lies nearest to that of HSE06's largest. DD-PBE0 has nearly HSE06's share of exact exchange in this host, so their agreement is little test.", "DD-PBE0": {"overlap_of_the_atoms'_spins": 1.0, "shells_with_the_same_sign_of_a": "6 of 6", "same_strongest_shell": true, "mean_change_in_the_largest_principal_value_percent": 1}, "r²SCAN": {"overlap_of_the_atoms'_spins": 0.98, "shells_with_the_same_sign_of_a": "6 of 6", "same_strongest_shell": true, "mean_change_in_the_largest_principal_value_percent": 21}, "PBEsol": {"overlap_of_the_atoms'_spins": 0.95, "shells_with_the_same_sign_of_a": "6 of 6", "same_strongest_shell": true, "mean_change_in_the_largest_principal_value_percent": 12}}, "host_crystal": {"space_group": "Ia-3", "primitive_cell_Å": ["5.3045 5.3045 5.3045", "5.3045 -5.3045 -5.3045", "-5.3045 5.3045 -5.3045"], "supercell_matrix": [[-1, 1, 0], [0, -1, 1], [1, 2, 1]], "nearest_image_Å": 15}, "run_times": ["a rough start in PBEsol or PBEsol+U, an HSE06 relaxation, and the couplings in HSE06 and then in the three other methods, in VASP (159 atoms): 4,009 s on 32 vCPUs (AMD EPYC)."]}